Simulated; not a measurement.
{"property": "core-level binding energies and their shifts (XPS)", "surface": "bare NiSi(010), in the setting Pnma, whose b is the shortest axis", "species": "O (oxygen atom), adsorbed whole. It is bonded to 2 Si of the surface. Within the slab 2 Ni–Si bonds opened.", "structure_from": "r²SCAN+rVV10 in our DFT code relaxed it, after a search with a learned potential. It's the lowest structure found in which the adsorbate stays whole, and its reactions, which may lead lower, weren't searched for. In that functional it lies at -6.55 eV from the clean slab and the free adsorbate.", "series": ["Core levels after adsorption of single atoms on bare NiSi(010), in the setting Pnma, whose b is the shortest axis, changing the element", "Core levels after adsorption of OHx on bare NiSi(010), in the setting Pnma, whose b is the shortest axis, changing the number of H", "Core levels after adsorption of O on bare silicides and aluminides, changing the compound"], "slab": "The slab was cut from the bulk crystal, with 5 atomic layers. The lowest 2 are held at the bulk's places. Here its cell has 40 Ni, 40 Si and O in all, on 1.13 nm², which makes 0.89 of the added species per nm². This five-layer slab takes a (1×2) distortion of up to 0.5 Å, which is calculated and not a measured one, and an adsorbate can change it. The clean face is metastable, as a rearranged form of a slab of 80 atoms lies about 0.1 eV lower in r²SCAN+rVV10.", "definition": "A binding energy is the energy that takes one electron out of that atom's core shell, with the other electrons relaxed and the nuclei held, as in the main line of an X-ray photoelectron spectrum (XPS). It counts from the Fermi level. For a shift from a gas, the clean face's work function is added. A shift is this line less the other, so that a positive one is a higher binding energy. Its initial-state part is the change in the depth of the shell's Kohn–Sham level without a hole, and its final-state part is the rest, which is negative where the hole is better screened. Satellites, multiplets and vibrations are left out.", "method": "Plane-wave PAW DFT in VASP 6.6.1, in r²SCAN, RPBE and PBEsol, all on that one structure, with a cutoff of 450 eV, real-space projectors, Gaussian smearing of 0.15 eV, a shifted 3×3 mesh, and the Coulomb kernel cut off across the vacuum. The PAW files are Ni, Si_GW and O. Each energy is the difference of two self-consistent total energies, with and without the hole (ΔSCF). The hole is spherical and has no spin, and the rest of the core is frozen. The runs have no spin. The electron goes to the Fermi level. Our own classical correction, for a charge and its mirror image with the calculated dipole, takes out the repulsion of the hole's periodic images. Charges are Bader's, from critic2, and count the hole's own. They're only a rough guide to a shift, since a hole makes its atom's basin swell, and the border between two atoms of one element moves easily. So a species' gain of Bader electrons overstates what the hole draws from the slab, most of all where its atom is bonded to the surface. A bond here is a distance within about 0.4 Å of the sum of two covalent radii.", "scale": "The calculation gives only differences, so each functional is made to match one measured line of each element, which no shift depends on: O 1s at 539.9 eV in H2O gas (as given by Ozaki et al., 2016); Si 2p3/2 at 107.1 eV in SiH4 gas (our estimate from the 107.3 eV that Ozaki et al., 2016 give for Si 2p, which we take for the doublet's centre); Ni 2p3/2 at 852.8 eV from the Fermi level in NiAl (as given by Hsu et al., 1988).", "known_errors": "Our lab check was on faces of metals, clean and with atoms or small molecules. r²SCAN missed 19 measured shifts of the substrate's own top atoms by 0.07 eV on average, or 20% of their mean size (RPBE by 0.06 eV and PBEsol by 0.06 eV), and by 0.1 at most, and had the right sign in 15 of the 15 of 0.2 eV or more. It missed 34 binding energies by 0.20 eV on average, or 0.05% (RPBE by 0.26 eV and PBEsol by 0.27 eV), and by 0.7 at most. In a change of those from one species or surface to another it missed by 0.29 eV, or 23% of the changes' mean size. That met our own marks. It had no case like this one, with such a species on this sort of substrate, so these values' errors may be larger. The scale of Ni is set in a metallic crystal, and carries over to other materials less well. On such scales r²SCAN's binding energies of gases were off from measurements by -0.1 to +0.1 eV for Sn, -1.2 to -0.3 eV for Ti, -1.1 to -0.3 eV for Cr, +0.3 to +0.4 eV for Fe and +0.2 to +0.9 eV for Co (at most 0.3%), and no other element was tested. A distance between such a line and another element's has that error too, and shifts between like compounds should be surer. On the molecules by which we chose the PAW files, r²SCAN's shifts differed on average from those of all-electron PySCF, whose whole core relaxes, by 0.03 eV for O (2%; 8 molecules; 0.05 eV in the final-state part alone), 0.18 eV for Si (7%; 6 molecules; 0.11 eV in the final-state part alone) and 0.08 eV for Ni (8%; 3 molecules; 0.23 eV in the final-state part alone). In tests on Al, Cu or Ru, a line moved by 0.02 eV on average and 0.07 at most with the holes twice as far apart, at the same coverage (6 holes, in PBEsol); by 0.01 eV on average and 0.02 at most with a finer k-mesh (6 holes, in PBEsol); by 0.04 eV on average and 0.14 at most with a cutoff of 600 eV and exact projectors (6 holes, in r²SCAN). At the top of a tall species the holes' distance moved one by 0.11 eV. No thicker slab of a metal was tested. No shift of a surface species from a free molecule was checked against measurements, and such a one also has the error of the face's vacuum level. The lines are for this coverage, and include the field of the species in the other cells. In three PBEsol tests outside metals, a quarter of the coverage moved a line by 0.14 to 0.37 eV, or 14 to 27% of the species' change to the vacuum level. A line also depends on its structure: bonds 0.02 Å shorter moved one molecule's Hf 4f by 0.22 eV.", "substrate": {"about": "Its own lines are of a hole in a supercell of 96 atoms of the bulk crystal, at the slab's calculated lattice. The scales' crystals have lattices of their own, so even a pure metal's line can differ a little from the one that sets its scale.", "binding_energy_eV": {"Ni 2p3/2": {"r²SCAN": 853.74, "RPBE": 853.68, "PBEsol": 853.66}, "Si 2p3/2": {"r²SCAN": 99.57, "RPBE": 99.68, "PBEsol": 99.77}}, "clean_face's_work_function_eV": {"r²SCAN": 4.72, "RPBE": 4.54, "PBEsol": 4.73}, "work_function_with_the_species_in_r²SCAN_eV": 4.97}, "lines": [{"line": "O 1s", "atom": "O1", "which_is": "O, bonded to 2 Si of the surface", "atoms_like_it_with_itself": 1, "bond_lengths_ang": {"surface Si": [1.7, 1.71]}, "height_over_the_clean_face's_outermost_heavy_atom_ang": 1.1, "binding_energy_eV": {"r²SCAN": 530.41, "RPBE": 530.39, "PBEsol": 530.55}, "shifts": [{"from": "free H2O's O bonded to 2 H", "eV": {"r²SCAN": -4.77, "RPBE": -4.97, "PBEsol": -4.62}, "initial-state_part_in_r²SCAN_eV": 0.52, "final-state_part_in_r²SCAN_eV": -5.29}], "in_r²SCAN": {"bader_charge_without_and_with_the_hole_e": [-1.59, -0.98], "species'_gain_of_bader_electrons_with_the_hole": 0.4, "correction_for_the_hole's_images_already_included_eV": 0.0}}, {"line": "Si 2p3/2", "atom": "Si2", "which_is": "surface Si bonded to 4 Ni, and to O of the species", "atoms_like_it_with_itself": 1, "bond_lengths_ang": {"Ni": [2.28, 2.33, 2.35, 2.38], "species O": [1.71]}, "height_over_the_clean_face's_outermost_heavy_atom_ang": 0.1, "binding_energy_eV": {"r²SCAN": 99.77, "RPBE": 99.84, "PBEsol": 99.95}, "shifts": [{"from": "the substrate's own line", "eV": {"r²SCAN": 0.2, "RPBE": 0.16, "PBEsol": 0.19}, "initial-state_part_in_r²SCAN_eV": 0.23, "final-state_part_in_r²SCAN_eV": -0.03}], "in_r²SCAN": {"bader_charge_without_and_with_the_hole_e": [1.13, 0.49], "correction_for_the_hole's_images_already_included_eV": 0.0}}, {"line": "Si 2p3/2", "atom": "Si3", "which_is": "surface Si bonded to 4 Ni and Si, and to O of the species", "atoms_like_it_with_itself": 1, "bond_lengths_ang": {"Ni": [2.3, 2.31, 2.41, 2.43], "Si": [2.5], "species O": [1.7]}, "height_over_the_clean_face's_outermost_heavy_atom_ang": 0.1, "binding_energy_eV": {"r²SCAN": 99.89, "RPBE": 99.94, "PBEsol": 100.04}, "shifts": [{"from": "the substrate's own line", "eV": {"r²SCAN": 0.32, "RPBE": 0.26, "PBEsol": 0.28}, "initial-state_part_in_r²SCAN_eV": 0.19, "final-state_part_in_r²SCAN_eV": 0.13}], "in_r²SCAN": {"bader_charge_without_and_with_the_hole_e": [1.09, 0.4], "correction_for_the_hole's_images_already_included_eV": 0.0}}], "agreement_of_the_functionals": {"shifts_whose_sign_they_agree_on": 3, "shifts_whose_sign_they_disagree_on": 0, "their_mean_span": "0.15 eV, or 9% of the shifts' mean size"}, "clean_face's_top_atoms'_binding_energies_in_r²SCAN_eV": ["Si bonded to 4 Ni and Si, 0.0 Å deep: 98.99", "Si bonded to 5 Ni, 0.0 Å deep: 99.49", "Si bonded to 6 Ni and Si, 1.7 Å deep: 99.35"], "structure": {"about": "In Å, with z along the outward normal. The atoms with lines are numbered, and the rest of the species and the slab's nearest atoms follow.", "cell_ang": [[10.179, 0.0, 0.0], [0.0, 11.095, 0.0], [0.0, 0.0, 18.0]], "atoms": ["O1 0.00 0.00 0.00", "Si2 1.05 0.92 -0.99", "Si3 -0.97 -0.98 -0.99", "Ni -0.42 2.65 -1.12", "Ni -0.32 -3.18 -1.20", "Ni -2.77 -2.43 -1.12", "Ni -0.22 0.35 -2.86", "Ni 2.30 -0.28 -2.58", "Ni 2.12 3.04 -1.13", "Ni -2.70 -0.28 -2.56", "Si 0.67 -1.83 -2.68", "Si 3.22 1.85 -2.64", "Si 0.62 3.74 -2.69", "Si -1.90 -3.72 -2.71", "Si 1.43 0.94 -4.35", "Si -1.20 -0.94 -4.39", "Si -3.68 1.09 -1.03", "Si -1.86 1.89 -2.67", "Ni 2.22 -2.47 -1.17", "Si 3.95 -1.08 -1.09"]}, "run_times": ["the ground state of a slab in VASP, in PBEsol and then RPBE and then r²SCAN (81 atoms): 1,280 s on 16 vCPUs (AMD EPYC).", "a core hole of a slab in VASP, in PBEsol and then RPBE and then r²SCAN, 3 runs (81 atoms): 812 to 1,824 s each on 16 vCPUs (AMD EPYC, Intel Xeon)."]}